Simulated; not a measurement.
{"formula": "CaSiO3", "space_group": "P-1", "property": "point defect", "of": {"defect": "Cl on O's site", "site": ["O", "2i", 0.2358, 0.6328, 0.5199]}, "method": {"name": "HSE06 supercell at one k-point, with the atoms held where r²SCAN left them after a search in PBEsol, and corrected for its size", "program": "VASP 6.6.1, with our DFT code for the band gap and the permittivities, and pydefect 0.10.1 for the correction", "known_error": "Twenty donors' levels were 0.13 eV from measured ones on average, but the eight deeper than 0.1 eV were 0.3 off and the worst 1.2."}, "notes": ["Only the nearest neighbours are listed, so longer bonds may be left out.", "The remaining notes are on the crystal's structure and ground state.", "The gap in r²SCAN is typically 20 to 30% too narrow, by our tests."], "caution": "Some of these results are doubtful; see the notes after them.", "structure": {"cell": {"a": 7.075, "b": 7.32, "c": 7.925, "alpha": 103.42, "beta": 95.33, "gamma": 90.05}, "sites": [["Ca", "2i", 0.0289, 0.2509, 0.0054], ["Ca", "2i", 0.2602, 0.9235, 0.6996], ["Ca", "2i", 0.2633, 0.4293, 0.7039], ["Si", "2i", 0.2302, 0.5462, 0.3152], ["Si", "2i", 0.2308, 0.1119, 0.3149], ["Si", "2i", 0.4434, 0.7763, 0.103], ["O", "2i", 0.0346, 0.5634, 0.1983], ["O", "2i", 0.0357, 0.036, 0.1963], ["O", "2i", 0.2348, 0.1266, 0.5183], ["O", "2i", 0.2358, 0.6328, 0.5199], ["O", "2i", 0.2724, 0.3208, 0.2801], ["O", "2i", 0.2998, 0.731, 0.9288], ["O", "2i", 0.3298, 0.2267, 0.9021], ["O", "2i", 0.4063, 0.6293, 0.2296], ["O", "2i", 0.4075, 0.9877, 0.2273]], "relaxed_in": "r²SCAN", "starting_structure": "a measured one from the Crystallography Open Database"}, "values": {"host_band_gap_eV": 6.66, "stable_charges": [1, -1], "transition_levels": [{"charges": "+1/-1", "above_valence_band_eV": 4.97, "below_conduction_band_eV": 1.7}]}, "ground_state": {"method": "r²SCAN", "program": "our DFT code", "energy_above_hull_meV_per_atom": 0, "magnetic_order": "none"}, "notes_on_the_results": {"notes": ["Charges from +1 to −3 were calculated, in a supercell of 60 atoms whose images lie 9.5 Å apart. There, at one mean-value k-point, away from Γ, VASP relaxed 20 defect structures with PBEsol, and then, with r²SCAN, the best at each charge that the defect held. A relaxation stops, often at its first step in the second functional, once it is predicted to gain under 4 meV more in the first or 8 meV in the second, and that gain is counted. One that runs out of steps may have up to 50 meV left. The size correction (after Kumagai and Oba) uses a static permittivity of 6.8 to 7.3 by axis. Of three sites it is on the one that is lowest at a charge of +1, by 0.19 and 1.00 eV in PBEsol. Its other charges were started only there, and on another site its levels may differ. Of the nine sites that O has, only three were calculated.", "VASP then ran HSE06 on five of the defect's structures and on the perfect cell, with the atoms held. Those are the states that were stable in r²SCAN or might become so, and the hybrid hasn't tested any other charge. The valence-band top is the perfect cell's highest level, moved by r²SCAN's step from its k-point to the true top, and the gap of 6.7 eV is HSE06's by our DFT code.", "As the Fermi level rises through the gap, the defect's charge goes from +1 to −1. (+1/−1) lies 4.97 eV above the valence-band top and 1.70 eV below the conduction-band bottom. It takes more than one electron at once (negative U), and there the charge 0 lies 0.23 eV higher.", "Counting from the valence-band top, the study from r²SCAN's energies, in the same gap, has (+1/−1) at 4.91 eV.", "At a charge of +1, it has 1 Si at 2.11 Å and 2 Ca at 2.57 to 2.69 Å, where O had 1 Si at 1.60 Å and 2 Ca at 2.27 to 2.31 Å, and lies 0.7 Å off the site. At a charge of −1, it has 3 Ca at 2.60 to 2.81 Å, 3 Si at 2.64 to 2.92 Å and 7 O at 2.65 to 3.05 Å, where O had 1 Si at 1.60 Å, 2 Ca at 2.27 to 2.31 Å and 2 O at 2.64 to 2.69 Å, and lies 1.7 Å off the site.", "HSE06 often makes so wide a gap too narrow, by a few tenths of an eV or, in the widest, by over 2 eV, so levels may lie further from one edge or both than is given, and one just inside the true gap may be missed."]}, "run_times": {"this_property": ["Our DFT code, r²SCAN single point (30 atoms, 24 k-points): 17 s on 4 vCPUs (AMD EPYC).", "Our DFT code, HSE06 single point with band energies (30 atoms, 18 k-points, bands at 1 k-point): 2.3 min on 16 vCPUs (AMD EPYC).", "Our DFT code, r²SCAN single point with band energies (30 atoms, 48 k-points, bands at 4 k-points): 10 s on 16 vCPUs (AMD EPYC).", "Our DFT code, r²SCAN DFPT Γ-point phonons, permittivity and Born charges with their ground state (30 atoms, 24 k-points, further k-points of its own for the field's response): 79 s on 16 vCPUs (Intel Xeon).", "pydefect, finite-size charge corrections, 25 runs: 2 to 6 s each on 4 vCPUs, summing to 64 s.", "Its runs, timed or not, include those on the perfect crystal, and the semilocal search for the defect's structures."]}}